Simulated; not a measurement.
{"formula": "LaAu4Al4", "space_group": "P4_2/nmc", "property": "plasma frequency and Fermi velocity", "method": {"name": "r²SCAN", "program": "The DFT code and BoltzTraP2 26.3.1", "known_error": "In our tests on 28 metals, its plasma frequencies missed the measured ones by 13% in the median and were mostly too high, most of all in the magnets Fe and FeSn, at 1.7 and 2.6 times the measured."}, "notes": ["BoltzTraP2 interpolated the bands from 396 irreducible k-points. The sums over the Fermi surface are at 300 K, without spin–orbit coupling. The plasma frequency is Drude's, unscreened. All electrons are taken to have one mean free path λ, which isn't calculated. Correlations that make electrons heavier are left out."], "structure": {"origin_choice": 2, "cell": {"a": 6.302, "c": 8.78}, "sites": [["La", "2a", 0.75, 0.25, 0.75], ["Au", "8g", 0.25, 0.031, 0.5631], ["Al", "8g", 0.25, 0.0213, 0.8561]], "relaxed_in": "r²SCAN", "starting_structure": "a calculated one from the Alexandria database"}, "values": {"plasma_frequency_eV": 4.4, "rms_fermi_velocity_1e5_m_per_s": 6.11, "resistivity_times_mean_free_path_1e-16_ohm_m2": 16.4, "lowest_plasma_frequency_eV": 3.46, "highest_plasma_frequency_eV": 4.8, "resistivity_times_mean_free_path_along_best_axis_1e-16_ohm_m2": 13.7, "resistivity_times_mean_free_path_along_worst_axis_1e-16_ohm_m2": 27.2}, "ground_state": {"method": "r²SCAN", "program": "dft", "energy_above_hull_meV_per_atom": 52, "magnetic_order": "none"}, "notes_on_the_results": {"notes": ["The plasma frequency is 4.80 eV in the ab plane and 3.46 along c, with a root mean square of 4.40. On their own k-mesh, these sums have 0.38 states per eV and atom at the Fermi level.", "The resistivity times λ is 13.7 × 10⁻¹⁶ Ω m² in the ab plane and 27.2 along c, with a harmonic mean of 16.4."]}, "run_times": {"this_property": ["r²SCAN single point with band energies, 7 runs (18 atoms, 150 k-points): from 11 s (bands at 32 k-points) to 36 s (bands at 320 k-points) on 16 vCPUs (AMD EPYC), summing to 2.8 min.", "BoltzTraP2, band interpolation and Boltzmann transport, 4 runs (18 atoms, 10 bands): from 5 s (32 irreducible k-points) to 7 s (396 irreducible k-points) on 4 vCPUs (AMD EPYC), summing to 25 s.", "Together these used 47 vCPU-minutes."]}}